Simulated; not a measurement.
{"formula": "PrAs", "space_group": "Fm-3m", "property": "relaxed structure and ground state", "method": {"name": "SCAN", "program": "VASP 6.6.1", "in_general": "The crystal is relaxed with density functional theory in VASP, a plane-wave PAW code, using SCAN, a meta-GGA functional, with spin. DFT starts from a learned potential's guess (PET-MAD or PET-OMat) where that lies near the starting structure, and from the starting structure too where the guess goes far. A few collinear magnetic orders are tried wherever a moment survives, and the relaxation keeps the starting symmetry unless such an order lowers it. All this is at 0 K, for perfectly ordered crystals, without zero-point energy, spin–orbit coupling, a Hubbard U or long-range dispersion forces. VASP gives the energies, forces and stresses, and our own optimiser moves the atoms and the cell, with the stress corrected for the finite cutoff.", "caveats": ["Holding 4f in the core can leave false steps in formation energy against La and Lu, which keep it in the valence. We haven't measured them in SCAN. A frozen 4f shell overstates the lanthanides' contraction. In our r²SCAN tests against measured cells, insulators' volumes were typically 2% too large with Pr or Nd and 1 to 2% too small with Dy to Tm, against 0.5% too large with Y, La or Lu.", "Our PAW files hold the 4f electrons of Pr in the core, as those of a trivalent ion, so its 4f moments and levels are left out unless a method treats that shell by name."]}, "notes": ["Pr is calculated as trivalent, with its 4f electrons held in the core, so their moment and levels are left out.", "Holding 4f in the core can leave false steps in formation energy against La and Lu, which keep it in the valence. We haven't measured them in SCAN. A frozen 4f shell overstates the lanthanides' contraction. In our r²SCAN tests against measured cells, insulators' volumes were typically 2% too large with Pr or Nd and 1 to 2% too small with Dy to Tm, against 0.5% too large with Y, La or Lu."], "values": {"volume_Å3_per_atom": 28.07, "density_g_per_cm3": 6.38, "formation_energy_eV_per_atom": -1.706, "band_gap_eV": 0.0, "magnetic_order_without_4f_moments": "none"}, "structure": {"cell": {"a": 6.078}, "sites": [["Pr", "4a", 0, 0, 0], ["As", "4b", 0.5, 0.5, 0.5]], "relaxed_in": "SCAN", "starting_structure": "a measured one from the Crystallography Open Database", "before_relaxation": {"space_group": "Fm-3m", "cell": {"a": 5.997}, "sites": [["Pr", "4a", 0, 0, 0], ["As", "4b", 0.5, 0.5, 0.5]]}}, "measured": ["Measured at an unlisted temperature: a = 5.997 Å (Wyckoff, Crystal Structures, volume 1, 1963; COD 9008698). The relaxed volume is 4.1% larger."], "notes_on_the_results": {"notes": ["Relaxed PrAs: space group Fm-3m, 2 atoms in the primitive cell, 28.07 Å³ per atom, 6.38 g/cm³", "Neighbours: Pr has 6 As at 3.04 Å [PrAs₆ octahedron]. As has 6 Pr at 3.04 Å.", "Formation energy: −1.706 eV per atom, from double hcp Pr (space group P6_3/mmc) and grey As (space group R-3m).", "Magnetism: no moments. No lower state came from starting with parallel spins. Pr's 4f moment is left out, since its 4f electrons are held in the core.", "Band gap (SCAN): none, as the valence and conduction bands overlap, by at least 0.61 eV. The density of states at the Fermi level, averaged over about 0.1 eV, is 0.08 per eV per atom."]}, "run_times": {"this_calculation": ["VASP, SCAN single point, 3 runs (2 atoms, light settings): from 18 s (9×9×9 k-mesh) to 32 s (9×9×9 k-mesh, spin-polarised) on 4 vCPUs (Intel Xeon), summing to 70 s.", "The learned potential PET-OMat, finite-difference Hessian to precondition DFT's relaxation, 2 runs (2 atoms): 10 to 13 s each on 4 vCPUs (AMD EPYC).", "VASP, SCAN relaxation, 2 runs (2 atoms, 3 steps): 72 s (1,024 k-points) and 98 s (2,000 k-points) on 4 vCPUs (Intel Xeon).", "VASP, SCAN single point with band energies (2 atoms, 9×9×9 k-mesh, bands at 311 k-points): 2.9 min on 4 vCPUs (Intel Xeon).", "Together these used 29 vCPU-minutes."]}}